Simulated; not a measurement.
{"formula": "Ba6GaGe2", "space_group": "Immm", "property": "magnetic ground state among collinear orders", "method": {"name": "r²SCAN", "program": "dft", "known_error": "On metals with no moment on V to Ni or in an f shell in our tests, it told rightly whether a magnet has a net moment or is an antiferromagnet in 4 of 7, gave moments to 7 of 18 that have no magnetic order, and made weak magnets' moments several times too large. Its competing phases and elements may have used any of our builds. Put on one zero, their energies agreed within 0.13 meV per atom in nine of ten, but about one magnetic run in fifty ended in another state."}, "notes": ["The moments are spins alone, and a site's is that within a sphere whose radius is about 0.4 of its atom's shortest bond.", "A label such as Ba1 counts that element's sites, in the structure's order.", "The polarisation is averaged over about 0.1 eV."], "caution": "Some of these results are doubtful; see the notes after them.", "values": {"magnetic_order": "ferromagnetic", "kind_of_order_is_decided_in_this_method": true, "net_moment_μB_per_formula_unit": 2.15, "magnetisation_T": 0.066, "site_moments_μB": {"Ba1": 0.1, "Ba2": 0.05, "Ba3": 0.06, "Ga2": 0.4}, "spin_polarisation_at_fermi_level_percent": 2, "list_of_orders": [{"order": "parallel spins", "energy_meV_per_magnetic_atom": 0}, {"order": "spins opposed in 1/4 of the Ga2–Ga2 pairs at 9.95 Å", "energy_meV_per_magnetic_atom": 41}, {"order": "spins opposed in half of the Ga2–Ga2 pairs at 9.95 Å", "energy_meV_per_magnetic_atom": 70}, {"order": "spins opposed in all of the Ga2–Ga2 pairs at 9.95 Å", "energy_meV_per_magnetic_atom": 221}]}, "structure": {"cell": {"a": 11.036, "b": 11.705, "c": 11.73}, "sites": [["Ba", "8l", 0, 0.1841, 0.246], ["Ba", "8m", 0.3254, 0, 0.34], ["Ba", "8n", 0.2743, 0.1689, 0], ["Ga", "2a", 0, 0, 0], ["Ga", "2c", 0.5, 0.5, 0], ["Ge", "4g", 0, 0.3189, 0], ["Ge", "4j", 0.5, 0, 0.1095]], "relaxed_in": "r²SCAN", "starting_structure": "a calculated one from the Alexandria database"}, "ground_state": {"method": "r²SCAN", "program": "dft", "energy_above_hull_meV_per_atom": 86}, "notes_on_the_results": {"notes": ["By their coarse meshes of k-points, the list's energies can be several meV off.", "DFT often gives a metal weak moments that the real one lacks, so this one's may not be real.", "This is the lowest state found from five collinear starts. The list's distances and energies, per magnetic atom, are from rougher runs with fewer k-points, on the structure relaxed from parallel spins. With the two compared states relaxed and with the full k-points, the best other state of short period (spins opposed in half of the pairs at 9.95 Å) lies 60 meV per magnetic atom higher. Most of the moment lies outside the spheres of the atoms that count as magnetic, so these energies aren't couplings between those atoms' spins. An order that turns over less often, as with two layers up and two down, or unevenly, as with one spin in four, lies closer to parallel spins, at +41 meV per magnetic atom in the rougher runs, but isn't counted as the best other state. The list leaves out the state without moments, which lies at +353. The atoms that count as magnetic here are half of the Ga."]}}